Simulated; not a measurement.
{"property": "capture of carriers at a defect's level", "host": "α-quartz SiO₂", "formula": "SiO2", "space_group": "P3_221", "defect": "C on a site of O next to an interstitial Cu", "symbol": "C_O–Cu_i", "level": "(0/-1)", "method": "Every value is calculated by DFT, and not measured, in our plane-wave PAW DFT code. Each is under its method's name: the screened hybrid HSE06; DD-r²SCAN, which is r²SCAN with a share of 1/ε∞ = 0.417 of unscreened exact exchange; the middle-range hybrid HISS; or plain r²SCAN, whose gap is too narrow. The cell has 144 sites, on r²SCAN's lattice, with one mean-value k-point and smooth cutoffs centred on 510 eV (HSE06 and HISS) and 540 eV (DD-r²SCAN and r²SCAN). Each charge's start came from a search of many sites, shapes and spins in r²SCAN and HSE06, on an earlier build. HSE06 relaxed those starts. To find two states that a downhill path joins, one charge's structure is then given the other charge and relaxed. Each method relaxed both states at those spins, and followed each along the line through the minima, with closed shells kept unpolarised. Lower electronic states were searched for at both minima's structures, and not at the other points. The points take a looser SCF tolerance than the default, which moved a test's energy by under 0.2 meV. Where the carrier leaves its orbital on the defect, the difference of the two curves is extended as a straight line. Levels have Kumagai and Oba's correction (Phys. Rev. B 89, 195205), and count from that method's own band edges. The ions beyond the cell are added, as a second vibration that a point charge displaces, to the relaxation energies, Huang–Rhys factors, light, barriers and cross-sections. Cross-sections follow Alkauskas, Yan and Van de Walle (Phys. Rev. B 90, 075202), on each method's anharmonic curves. All take HSE06's electron–phonon coupling with the bands within 26 meV of the edge, uncorrected for the cell's charge, and a point charge's Sommerfeld factor at HSE06's harmonic mean mass. That analysis is by our own code. There is no spin–orbit coupling, dispersion term, vibrational entropy or narrowing of the gap by vibrations.", "lab_check": {"result": "This kind missed most of the marks that were set before it was compared with measurements. Only its levels passed. The figures are HSE06's, mostly for Si, Ge and GaN, and no gate oxide or silicon nitride was checked.", "levels": "Passed in HSE06 and DD-r²SCAN, and missed in the other two. 55 of 57 were found, and missed by 0.13 eV on average (10% of the gap), and by up to 0.67. DD-r²SCAN's missed by 0.13, HISS's by 0.18 and r²SCAN's by 0.28. Differences within a host missed by 0.14 eV, which is 90% of their mean size, though those over 0.2 eV had the right sign in 93% of pairs. The only three in oxides (Ga₂O₃ and ZnO) were all about 0.4 eV too shallow (34 to 71% of their depth). HSE06's gaps of GaN and AlN are 8% too narrow, and the other hybrids' 5 to 16% too wide. Oxides' gaps may be further off.", "relaxation_energies": "Missed. 20 were too large by 0.17 eV on average (53% of the measured mean), as an offset and not a factor, and the other hybrids' were larger still. In GaN about 0.07 eV of that comes from how the measured ones are defined. Changes within a host were good to 28%, and those over 0.1 eV had the right sign in 96% of pairs. Ten phonon energies were 37% too low, largely as they leave out the ions beyond the cell.", "light": "Missed. All 16 energies were too low, by 0.45 eV on average (17%; DD-r²SCAN's missed by 12% and HISS's by 11%) and by up to 1.3 in ZnO, though changes over 0.2 eV within a host all had the right sign. Ten widths in GaN were within 11% on average, but their order was unreliable.", "cross_sections": "Missed badly. 30 of 44 got a value. The 16 that release under three times their relaxation energy were off by a median factor of 10, and by up to 10⁵. The other 14 were off by a median factor of about 6,000, and by up to 10¹⁰ or more, nearly all too low, as were all 7 at attractive centres.", "barriers": "Missed. The cross-sections' own had a value for only 11, which missed by 0.02 eV on average, or as much as their size. Of the 16 classical barriers on the curves, 8 were under 0.1 eV, and the rest were 0.12 to 2.3 eV. So a high barrier or a small cross-section here doesn't show that the real capture is slow."}, "known_error": "A random sample, of 69 levels of 25 defects, was repeated in HSE06 in a cell about twice as large, at one k-point. In gaps over 2 eV the levels moved by 0.3% of the gap on average, the relaxation energies by 1.5% of their mean and the barriers by 5% of theirs. In narrower gaps those were 1.3%, 7% and 27%, the last mostly in a few cases. Cross-sections typically moved under twofold, but at worst by over 10⁵ (in Ge). By the later, fuller set of those repeats, about one in nine distances between the minima, and one in seven Huang–Rhys factors, moved by 10% or more. Searching 26 crossings in all coordinates changed their barriers by about 20% of their mean, and lowered 5 by over 0.1 eV. In a small cell, VASP's HSE06 repeated 172 sums of the two relaxation energies to 0.3% of their mean in the wider gaps, and to 0.5% in the narrower. In one more it ended in another electronic state, and was 55% higher. A barrier that rests on an extended curve is rough. Searching 61 defects again, with three times the random moves, found a lower state at 7 of their 183 stable charges (4%).", "definitions": "Q is the mass-weighted distance along the straight line from the higher charge's minimum (x = 0) to the lower's (x = 1). A charge's relaxation energy is its energy at the other's structure above its own minimum. Its phonon energy is from the cell's curvature along Q about that minimum, and its Huang–Rhys factor counts the phonons in its relaxation. A barrier on the curves is the least classical energy at which the two states meet, with the carrier at its band's edge. Tunnelling or a crossing off the line can make a real activation energy far lower, and a repulsive centre's field adds to it. Marcus's is (released − λ)²/4λ, for the mean relaxation energy λ, where the two are within twofold. A capture is inverted if it releases more than the final charge's relaxation energy. Light's energies are vertical ones, between the level and that band's edge. They're given where they lie in the gap and both charges keep the carrier on the defect, and don't show that it glows. A width is at half height, for a Gaussian. It takes one vibration along the line for all those in the cell, and so is narrower than they would give wherever soft and stiff ones both take part. A cross-section is for direct capture by many phonons alone, into one final structure, and is the coefficient over √(3kT/m), with the density-of-states mass. It leaves out capture through excited or hydrogen-like states, other vibrations, Auger capture and light, so a real one can be far larger. The carrier is taken to be in its band, though many oxides trap holes by themselves. A host's atom between the sites, with an empty site beside it, has sometimes just swung aside by about 1 Å, with its bonds whole. A small v is a vacancy.", "notes_with_values_in_HSE06_unless_they_name_another_method": ["Some of these results are doubtful; see the notes after them."], "band_gap_eV": {"HSE06": 7.82, "DD-r²SCAN": 10.58, "HISS": 8.97, "r²SCAN": 6.61}, "level_above_valence_band_eV": {"HSE06": 4.4, "DD-r²SCAN": 6.28, "HISS": 5.2, "r²SCAN": 3.58}, "distance_between_the_minima_u½Å": {"HSE06": 9.01, "DD-r²SCAN": 8.3, "HISS": 8.8, "r²SCAN": 9.39}, "longest_move_of_an_atom_Å": {"HSE06": 0.94, "DD-r²SCAN": 0.82, "HISS": 0.88, "r²SCAN": 0.99}, "part_of_each_relaxation_energy_from_ions_beyond_the_cell_eV": 0.33, "states": [{"charge": 0, "net_spin_μB": 1, "structure_in_HSE06": "One Si lies between the sites, with 3 O at 1.60 to 1.64 Å and 1 C at 1.86 Å. One C lies 0.39 Å from a 2-fold site of O, with 3 Si at 1.82 to 1.86 Å. One Cu lies between the sites, with 2 O at 1.83 to 1.96 Å. A 4-fold site of Si is empty, 1.37 Å from the Si, 3.22 Å from the C and 2.31 Å from the Cu.", "relaxation_energy_eV": {"HSE06": 1.35, "DD-r²SCAN": 1.49, "HISS": 1.48, "r²SCAN": 1.1}, "phonon_energy_meV": {"HSE06": 27, "DD-r²SCAN": 26, "HISS": 27, "r²SCAN": 29}, "Huang_Rhys_factor": {"HSE06": 40.0, "DD-r²SCAN": 48.0, "HISS": 45.0, "r²SCAN": 30.0}}, {"charge": -1, "net_spin_μB": 0, "structure_in_HSE06": "One Si lies between the sites, with 3 O at 1.63 to 1.71 Å and 1 C at 1.75 Å. One C lies 0.32 Å from a 2-fold site of O, with 3 Si at 1.75 Å. One Cu lies between the sites, with 2 O at 1.79 to 1.88 Å. A 4-fold site of Si is empty, 1.56 Å from the Si, 3.29 Å from the C and 1.45 Å from the Cu.", "relaxation_energy_eV": {"HSE06": 1.24, "DD-r²SCAN": 1.29, "HISS": 1.3, "r²SCAN": 1.21}, "phonon_energy_meV": {"HSE06": 26, "DD-r²SCAN": 25, "HISS": 26, "r²SCAN": 28}, "Huang_Rhys_factor": {"HSE06": 37.0, "DD-r²SCAN": 42.0, "HISS": 40.0, "r²SCAN": 34.0}}], "electron_capture": {"reaction": "C_O–Cu_i(0) + e⁻ → C_O–Cu_i(-1)", "centre": "neutral", "energy_released_eV": {"HSE06": 3.43, "DD-r²SCAN": 4.3, "HISS": 3.77, "r²SCAN": 3.03}, "barrier_on_the_curves_eV": {"HSE06": "over 2.5", "DD-r²SCAN": "over 2.5", "HISS": "over 2.5"}, "Marcus's_barrier_eV": {"HSE06": 0.87, "DD-r²SCAN": 1.52, "HISS": 1.02, "r²SCAN": 0.76}, "emitted_light_eV": {"HSE06": 2.19, "DD-r²SCAN": 3.01, "HISS": 2.47, "r²SCAN": 1.82}, "its_width_at_0_K_eV": {"HSE06": 0.5, "DD-r²SCAN": 0.51, "HISS": 0.5, "r²SCAN": 0.49}, "absorbed_light_that_frees_the_carrier_eV": {"HSE06": 4.78, "DD-r²SCAN": 5.79, "HISS": 5.25, "r²SCAN": 4.13}, "doubts_on_the_cross_section": "The coupling along the line is very weak, as it is where symmetry forbids it, so other vibrations, or a band just past the edge, may carry the capture.", "direct_multiphonon_cross_section_at_300_K_cm²": {"HSE06": "under 1e-24", "DD-r²SCAN": "under 1e-24", "HISS": "under 1e-24", "r²SCAN": 3.9e-24}, "in_HSE06": {"coupling_eV_per_u½Å": 0.0011, "coupling_taken_at": "C_O–Cu_i(-1)", "Sommerfeld_factor_at_300_K": 1.0}}, "hole_capture": {"reaction": "C_O–Cu_i(-1) + h⁺ → C_O–Cu_i(0)", "centre": "attractive", "energy_released_eV": {"HSE06": 4.4, "DD-r²SCAN": 6.28, "HISS": 5.2, "r²SCAN": 3.58}, "barrier_rests_on_an_extended_curve_in": "HSE06, DD-r²SCAN and HISS", "barrier_on_the_curves_eV": {"HSE06": "over 2.5", "DD-r²SCAN": "over 2.5", "HISS": "over 2.5", "r²SCAN": "not found, as too few points count"}, "Marcus's_barrier_eV": {"HSE06": 1.85, "DD-r²SCAN": "over 2.5", "HISS": "over 2.5", "r²SCAN": 1.27}, "emitted_light_eV": {"HSE06": 3.04, "DD-r²SCAN": 4.79, "HISS": 3.72, "r²SCAN": 2.48}, "its_width_at_0_K_eV": {"HSE06": 0.49, "DD-r²SCAN": 0.51, "HISS": 0.5, "r²SCAN": 0.49}, "absorbed_light_that_frees_the_carrier_eV": {"HSE06": 5.64, "DD-r²SCAN": 7.57, "HISS": 6.5, "r²SCAN": 4.79}, "doubts_on_the_cross_section": "In HSE06 the capture releases over three times its relaxation energy, where one vibration gives far too little, and other routes usually take over. An attractive centre often captures much faster through its hydrogen-like states.", "direct_multiphonon_cross_section_at_300_K_cm²": {"HSE06": "under 1e-24", "DD-r²SCAN": "under 1e-24", "HISS": "under 1e-24"}, "in_HSE06": {"coupling_eV_per_u½Å": 0.0011, "coupling_taken_at": "C_O–Cu_i(0)", "Sommerfeld_factor_at_300_K": 63.0}}, "agreement_between_methods": {"the_level_lies": {"in the gap's upper half": "HSE06, DD-r²SCAN, HISS and r²SCAN"}, "the_lower_barrier_on_the_curves_is": {"neither, within 0.05 eV or both too high": "HSE06, DD-r²SCAN and HISS"}, "the_electron's_capture_is": {"inverted": "HSE06, DD-r²SCAN, HISS and r²SCAN"}, "the_hole's_capture_is": {"inverted": "HSE06, DD-r²SCAN, HISS and r²SCAN"}, "range_of_λ_among_the_hybrids_as_percent_of_its_mean": 7}, "atoms_in_HSE06": {"orbital_that_takes_the_carrier": "By Löwdin's projections at x = 0.5 and one k-point, which can make like atoms differ, it has 73% on C1 (mostly p), and 0% on the half of the atoms that is furthest from the defect.", "bonds_and_near_distances_that_change_most_Å_from_0_to_-1": ["O5–Cu1 1.958 → 2.821", "O3–Cu1 2.506 → 1.881", "Si1–C1 1.858 → 1.747", "Si3–C1 1.826 → 1.752", "Si2–C1 1.824 → 1.754", "Si1–O3 1.641 → 1.705"], "columns": "atom | place at x = 0, in Å from the defect's middle | move to x = 1, in Å | moments at x = 0 and 1, in μB | Bader charges likewise", "nearest_atoms": ["C1 | 0.01 -1.93 -1.57 | -0.03 -0.04 -0.04 | 0.65 0.00 | -2.22 -2.89", "Cu1 | -0.87 2.13 1.29 | 0.59 -0.50 -0.53 | 0.00 0.00 | 0.70 0.69", "Si1 | 0.36 -0.61 -0.32 | 0.01 -0.14 -0.12 | 0.06 0.00 | 3.25 3.21", "O1 | -0.05 -1.19 1.12 | 0.09 0.07 0.00 | 0.02 0.00 | -1.68 -1.69", "O2 | 1.90 -0.15 -0.32 | -0.03 0.05 0.00 | 0.01 0.00 | -1.67 -1.68", "O3 | -0.57 0.68 -0.73 | 0.01 -0.04 -0.08 | 0.00 0.00 | -1.68 -1.63", "O4 | 0.71 1.44 1.89 | -0.26 0.27 0.51 | 0.00 0.00 | -1.51 -1.51", "Si2 | 0.51 -3.62 -1.13 | -0.04 0.03 -0.06 | 0.07 0.00 | 3.26 3.24", "Si3 | -1.02 -1.52 -3.03 | 0.01 -0.03 0.02 | 0.07 0.00 | 3.25 3.24", "O5 | -2.48 3.25 1.24 | -0.02 0.05 0.04 | 0.00 0.00 | -1.64 -1.68", "O6 | 0.71 3.83 3.06 | 0.19 0.33 0.04 | 0.00 0.00 | -1.69 -1.69"]}, "curves_in_HSE06": {"columns": "x | Q in u½Å | the cell's energy in eV above its own minimum, of C_O–Cu_i(0) | of C_O–Cu_i(-1). Brackets mark a point that the curve leaves out, as one charge's electrons are changing their state there or before it, and a dash one that wasn't obtained.", "points": ["-0.52 | -4.69 | 2.623 | 4.493", "-0.39 | -3.54 | 1.417 | 3.056", "-0.27 | -2.40 | 0.617 | 2.024", "-0.15 | -1.34 | 0.183 | 1.371", "0.00 | 0.00 | 0.000 | 0.908", "0.12 | 1.13 | 0.106 | 0.774", "0.25 | 2.25 | 0.363 | 0.785", "0.38 | 3.38 | 0.656 | 0.827", "0.50 | 4.51 | 0.869 | 0.787", "0.62 | 5.63 | 0.948 | 0.613", "0.75 | 6.76 | 0.932 | 0.347", "0.88 | 7.89 | 0.919 | 0.103", "1.00 | 9.01 | 1.021 | 0.000", "1.15 | 10.37 | 1.420 | 0.178", "1.28 | 11.50 | 2.004 | 0.602", "1.42 | 12.80 | 2.940 | 1.384", "1.58 | 14.27 | (4.239) | 2.568"]}, "host_crystal": {"primitive_cell_Å": ["4.9192 0.0000 0.0000", "-2.4596 4.2602 0.0000", "0.0000 0.0000 5.4160"], "supercell_matrix": [[-2, 1, 0], [-2, -3, 0], [2, 1, 2]], "nearest_image_Å": 13, "means_over_directions_in_r²SCAN": {"optical_permittivity": 2.4, "static_permittivity": 4.5, "mean_longitudinal_optical_phonon_meV": 124}, "masses_of_one_band_and_valley_in_HSE06": {"electron": {"density_of_states": 0.49, "harmonic_mean": 0.49}, "hole": {"density_of_states": 4.2, "harmonic_mean": 3.0}}}, "notes_on_the_results": {"notes_with_values_in_HSE06_unless_they_name_another_method": ["This C_O–Cu_i(0) lies 0.87 eV above the lowest that was found at that charge, and so is metastable. The level between the two charges' lowest states is at 5.27 eV from the valence band's edge.", "In HSE06 and HISS the bound on the electron's barrier holds only on this straight line. Two parabolas with the mean relaxation energy would cross at under half that height, so a bent path may be far lower.", "In HSE06 the carrier moves to other atoms on the way to the valence band, and the curves follow it. Its first orbital might give a lower barrier.", "In HSE06, DD-r²SCAN and HISS an atom moves by over 0.6 Å, so one straight vibration describes the change only roughly.", "In r²SCAN a curve has a hump between the minima, so the straight line is a poor path, and its barriers, phonon energies and cross-sections may be far off.", "A level that involves a strongly relaxed state can depend on the cell. "]}, "run_times": ["HSE06 relaxation and search for lower electronic states in our DFT code, 4 runs (145 atoms): 20 to 31 s each on one H100.", "HSE06 in our DFT code: both charges' relaxations, the points of both curves, and the searches for lower electronic states (145 atoms): 157 s on one H100.", "HSE06 relaxation of the perfect supercell, and band edges in the primitive cell, in our DFT code (144 atoms): 15 s on one H200.", "HSE06 electron–phonon couplings with the band edges in our DFT code (145 atoms): 108 s on one H100.", "DD-r²SCAN in our DFT code: both charges' relaxations, the points of both curves, and the searches for lower electronic states (145 atoms): 389 s on one H100.", "DD-r²SCAN relaxation of the perfect supercell, and band edges in the primitive cell, in our DFT code (144 atoms): 14 s on one H200.", "HISS in our DFT code: both charges' relaxations, the points of both curves, and the searches for lower electronic states (145 atoms): 250 s on one H100.", "HISS relaxation of the perfect supercell, and band edges in the primitive cell, in our DFT code (144 atoms): 24 s on one H200.", "r²SCAN in our DFT code: both charges' relaxations, the points of both curves, and the searches for lower electronic states (145 atoms): 748 s on 32 vCPUs (AMD EPYC 9755).", "r²SCAN relaxation of the perfect supercell, and band edges in the primitive cell, in our DFT code (144 atoms): 10 s on 32 vCPUs (AMD EPYC)."]}